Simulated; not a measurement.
{"formula": "La3Mg7Cu4", "space_group": "C2/m", "property": "plasma frequency and Fermi velocity", "method": {"name": "r²SCAN", "program": "The DFT code and BoltzTraP2 26.3.1", "known_error": "In our tests on 28 metals, its plasma frequencies missed the measured ones by 13% in the median and were mostly too high, most of all in the magnets Fe and FeSn, at 1.7 and 2.6 times the measured."}, "notes": ["BoltzTraP2 interpolated the bands from 4212 irreducible k-points. The sums over the Fermi surface are at 300 K, without spin–orbit coupling. The plasma frequency is Drude's, unscreened. All electrons are taken to have one mean free path λ, which isn't calculated. Correlations that make electrons heavier are left out."], "structure": {"cell": {"a": 16.156, "b": 4.578, "c": 10.11, "beta": 122.68}, "sites": [["La", "2a", 0, 0, 0], ["La", "4i", 0.3054, 0, 0.2893], ["Mg", "2c", 0, 0, 0.5], ["Mg", "4i", 0.1645, 0, 0.4288], ["Mg", "4i", 0.3225, 0, 0.9829], ["Mg", "4i", 0.487, 0, 0.703], ["Cu", "4i", 0.1142, 0, 0.8293], ["Cu", "4i", 0.3314, 0, 0.7241]], "relaxed_in": "r²SCAN", "starting_structure": "a calculated one from the Alexandria database"}, "values": {"plasma_frequency_eV": 3.1, "rms_fermi_velocity_1e5_m_per_s": 3.47, "resistivity_times_mean_free_path_1e-16_ohm_m2": 19.3, "lowest_plasma_frequency_eV": 2.45, "highest_plasma_frequency_eV": 3.76, "resistivity_times_mean_free_path_along_best_axis_1e-16_ohm_m2": 13.8, "resistivity_times_mean_free_path_along_worst_axis_1e-16_ohm_m2": 29.0}, "ground_state": {"method": "r²SCAN", "program": "dft", "energy_above_hull_meV_per_atom": 57, "magnetic_order": "none"}, "notes_on_the_results": {"notes": ["The plasma frequency is 3.76 eV along b, 2.95 at 8° from the normal to the bc plane and 2.45 at 8° from c, with a root mean square of 3.10. On their own k-mesh, these sums have 0.69 states per eV and atom at the Fermi level.", "The resistivity times λ is 13.8 × 10⁻¹⁶ Ω m² along b, 20.7 at 6° from the normal to the bc plane and 29.0 at 6° from c, with a harmonic mean of 19.3."]}, "run_times": {"this_property": ["r²SCAN single point with band energies, 13 runs (14 atoms, 144 k-points): from 14 s (bands at 72 k-points) to 78 s (bands at 1,053 k-points) on 16 vCPUs, summing to 8.8 min.", "BoltzTraP2, band interpolation and Boltzmann transport, 4 runs (14 atoms, 9 bands): from 3 s (72 irreducible k-points) to 12 s (1,440 irreducible k-points) on 4 vCPUs (AMD EPYC), summing to 24 s.", "BoltzTraP2, band interpolation and Boltzmann transport (14 atoms, 9 bands, 4,212 irreducible k-points): 42 s on 32 vCPUs (Intel Xeon).", "Together these used 2.7 vCPU-hours."]}}